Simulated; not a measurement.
{"formula": "Yb5Si3C", "space_group": "P6_3/mcm", "property": "band gap", "method": {"name": "HSE06, without phonons or spin–orbit coupling", "program": "dft", "known_error": "In our tests HSE06 closed several narrow gaps, of up to 0.3 eV, and an optical one of 0.75 eV. A zero can also be false where the real crystal has a lower symmetry."}, "notes": ["The remaining notes are on the crystal's structure and ground state.", "r²SCAN binds trivalent Yb too weakly, by about 0.6 eV for each Yb atom beyond its usual error, and divalent YbCl₂ by 0.4, in our tests against measurement. It also puts Yb's filled 4f levels too high, which narrows the gap of a compound of divalent Yb or closes it."], "caution": "The crystal's structure or ground state is in some doubt; see the notes after the results.", "structure": {"cell": {"a": 8.446, "c": 6.24}, "sites": [["Yb", "4d", "1/3", "2/3", 0], ["Yb", "6g", 0.2221, 0, 0.25], ["Si", "6g", 0.5817, 0, 0.25], ["C", "2b", 0, 0, 0]], "relaxed_in": "r²SCAN", "starting_structure": "a calculated one from the Materials Project"}, "values": {"band_gap_eV": 0.0, "band_gap_with_spin_orbit_eV": null}, "ground_state": {"method": "r²SCAN", "program": "dft", "energy_above_hull_meV_per_atom": 142, "band_gap_eV": 0.0, "band_gap_with_spin_orbit_eV": 0.0, "magnetic_order": "none", "kind_of_order_is_decided_in_this_method": false}, "notes_on_the_results": {"notes": ["HSE06 with spin–orbit coupling wasn't run, since so plain a metal would have no gap with it either.", "The remaining notes are on the crystal's structure and ground state.", "The magnetic order is undecided, since the lowest states are too close to rank with confidence.", "Spin–orbit coupling takes the ground state's density of states at the Fermi level from 1.32 to 2.82 per eV per atom. So large a change may come from a sharp peak, and is then unreliable."]}, "run_times": {"this_property": ["HSE06 single point with band energies (18 atoms, 80 k-points, bands at 9 k-points): 5.1 min on 32 vCPUs (Intel Xeon)."]}}